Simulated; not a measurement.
{"formula": "Rb2SeO4", "space_group": "Pnma", "property": "effective masses", "method": {"name": "r²SCAN without spin–orbit coupling or phonons, as the bare bands' conductivity masses, averaged over each edge's carriers at 300 K", "program": "The DFT code and BoltzTraP2 26.3.1", "known_error": "We have no test on bands as narrow as its holes', whose masses depend strongly on the functional, and whose real carriers often hop as small polarons, while in our tests the electrons' masses of 12 semiconductors were 8% off HSE06's."}, "notes": ["A carrier's mass is the harmonic mean over directions.", "The distance to the next band is the least at one k-point, among the states within 0.1 eV of the edge.", "A density-of-states mass gives the effective density of states at 300 K, and can lie under the conductivity mass where a band isn't parabolic.", "The remaining notes are on the crystal's structure and ground state.", "The gap in r²SCAN is typically 20 to 30% too narrow, by our tests."], "caution": "The crystal's structure or ground state is in some doubt; see the notes after the results.", "structure": {"cell": {"a": 7.99, "b": 6.145, "c": 10.8}, "sites": [["Rb", "4c", 0.0107, 0.25, 0.2038], ["Rb", "4c", 0.3304, 0.25, 0.9111], ["Se", "4c", 0.2702, 0.25, 0.5791], ["O", "4c", 0.2001, 0.25, 0.435], ["O", "4c", 0.4759, 0.25, 0.5826], ["O", "8d", 0.1979, 0.0308, 0.6494]], "relaxed_in": "r²SCAN", "starting_structure": "a measured one from the Crystallography Open Database"}, "values": {"electron_mass_mₑ": 0.55, "electron_masses_by_direction_mₑ": {"along a": 0.54, "along b": 0.55, "along c": 0.56}, "electron_density_of_states_mass_mₑ": 0.54, "effective_density_of_conduction_states_at_300_K_per_cm3": 1e+19, "conduction_bottom_at": "Γ", "distance_to_the_next_conduction_band_eV": 0.86, "hole_mass_mₑ": 12, "hole_masses_by_direction_mₑ": {"along a": 7.8, "along b": 12, "along c": 19}, "hole_density_of_states_mass_mₑ": 8.8, "effective_density_of_valence_states_at_300_K_per_cm3": 6.5e+20, "valence_top_at": "Γ", "distance_to_the_next_valence_band_eV": 0.0}, "ground_state": {"method": "r²SCAN", "program": "dft", "energy_above_hull_meV_per_atom": 0, "magnetic_order": "none"}, "notes_on_the_results": {"notes": ["The remaining notes are on the crystal's structure and ground state.", "Learned potentials relaxed some other structures of this formula and put them higher, and DFT didn't calculate them, so one may still be lower."]}, "run_times": {"this_property": ["r²SCAN single point with band energies, 5 runs (28 atoms, 24 k-points): from 13 s (bands at 26 k-points) to 47 s (bands at 320 k-points) on 16 vCPUs (AMD EPYC), summing to 2.4 min.", "BoltzTraP2, band interpolation and Boltzmann transport (28 atoms, 13 bands, 224 irreducible k-points): 4 s on 4 vCPUs (AMD EPYC).", "Together these used 39 vCPU-minutes."]}}